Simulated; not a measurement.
{"formula": "NaLi2LaCl6", "space_group": "R3", "property": "band gap", "method": {"name": "HSE06, without phonons or spin–orbit coupling, but for the values that name the coupling", "program": "dft"}, "notes": ["HSE06's band edges were sought on its k-mesh, at points where the ground state's bands lie at or near their edges, and where its own levels pointed to a narrower gap. So a place that symmetry doesn't fix is usually taken from those bands, and is only rough.", "The change that spin–orbit coupling makes to the gap is from HSE06 made self-consistent with it.", "Coordinates of k are in the reciprocal axes of the conventional cell."], "structure": {"cell": {"a": 6.775, "c": 18.099}, "sites": [["Na", "3a", 0, 0, 0], ["Li", "3a", 0, 0, 0.2069], ["Li", "3a", 0, 0, 0.7055], ["La", "3a", 0, 0, 0.5022], ["Cl", "9b", 0.0489, 0.3417, 0.7752], ["Cl", "9b", 0.0499, 0.707, 0.2749]], "relaxed_in": "r²SCAN", "starting_structure": "a calculated one from the Alexandria database"}, "values": {"band_gap_eV": 6.52, "gap_type": "indirect", "valence_top_at": "Γ", "conduction_bottom_at": "near k = (0.2, 0.4, 1)", "least_direct_gap_eV": 6.59, "least_direct_gap_at": "zone-boundary point k = (0, 0.5, 1)", "band_gap_with_spin_orbit_eV": 6.47, "least_direct_gap_with_spin_orbit_eV": 6.57}, "ground_state": {"method": "r²SCAN", "program": "dft", "energy_above_hull_meV_per_atom": 52, "band_gap_eV": 4.98, "magnetic_order": "none"}, "notes_on_the_results": {"on_the_method": {"known_error": "In our tests on 19 halides to which it gave over 6 eV, HSE06 was 2 eV narrower than the measured gap on average."}}, "run_times": {"this_property": ["HSE06 single point with band energies (10 atoms, 25 k-points, bands at 3 k-points): 14 s on 16 vCPUs (Intel Xeon).", "r²SCAN+SOC single point with band energies (10 atoms, 3×3×3 k-mesh, with a search for the band edges over many further k-points): 6 s on 16 vCPUs (Intel Xeon).", "HSE06+SOC single point with band energies (10 atoms, 25 k-points, bands at 3 k-points): 2.5 min on 16 vCPUs (Intel Xeon).", "Together these used 45 vCPU-minutes."]}}